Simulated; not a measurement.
{"formula": "PbCd2UO6", "space_group": "R-3", "property": "band gap", "method": {"name": "HSE06, without phonons or spin–orbit coupling, but for the values that name the coupling", "program": "dft", "known_error": "In our three tests on gaps that end in an empty f level, HSE06 without spin–orbit coupling lay 0 to 1.1 eV above the measured optical gap."}, "notes": ["The change that spin–orbit coupling makes to the gap is from HSE06 made self-consistent with it.", "Coordinates of k are in the reciprocal axes of the conventional cell."], "structure": {"cell": {"a": 5.935, "c": 15.229}, "sites": [["Pb", "3a", 0, 0, 0], ["Cd", "6c", 0, 0, 0.2857], ["U", "3b", 0, 0, 0.5], ["O", "18f", 0.0061, 0.2826, 0.4161]], "relaxed_in": "r²SCAN", "starting_structure": "a calculated one from the Alexandria database"}, "values": {"band_gap_eV": 3.06, "gap_type": "indirect", "valence_top_at": "zone-boundary point k = (0, 0, 1.5)", "conduction_bottom_at": "zone-boundary point k = (0.5, 0, 0.5)", "least_direct_gap_eV": 3.11, "least_direct_gap_at": "zone-boundary point k = (0.5, 0, 0.5)", "band_gap_with_spin_orbit_eV": 2.85, "least_direct_gap_with_spin_orbit_eV": 2.94}, "ground_state": {"method": "r²SCAN", "program": "dft", "energy_above_hull_meV_per_atom": 53, "band_gap_eV": 1.69, "band_gap_with_spin_orbit_eV": 1.53, "magnetic_order": "none"}, "run_times": {"this_property": ["HSE06 single point with band energies, 2 runs (10 atoms): 17 s (3×3×3 k-mesh, bands at 3 k-points) and 27 s (4×4×4 k-mesh, bands at 2 k-points) on 16 vCPUs (AMD EPYC).", "HSE06+SOC single point with band energies (10 atoms, 3×3×3 k-mesh, bands at 3 k-points): 2.3 min on 16 vCPUs (Intel Xeon).", "Together these used 48 vCPU-minutes."]}}